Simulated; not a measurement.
{"material": "amorphous Zr₃₉Hf₃₁La₃₀ oxide", "family": "amorphous high-κ oxides", "design": {"base": "Zr", "second": "La", "second_percent": 30, "third": "Hf", "third_percent": 31, "fourth": null, "fourth_percent": 0, "nitrogen": 0}, "nominal_atomic_percent": {"Hf": 10.88, "La": 10.53, "O": 64.91, "Zr": 13.68}, "method": "One cell of this glass, which learned potentials quenched from the melt and DFT then relaxed. One cell's values scatter about the glass's. Springs kept the hot anions from pairing. So fast a quench leaves more disorder than a real glass has, and the composition may really crystallise or unmix. VASP then calculated the cells in r²SCAN+rVV10 at one k-point, without spin. A cell counts as relaxed if no force is over 0.15 eV/Å. A learned potential proposes how the ions follow a strain or a field, and directions in which it slides are pinned. That can leave one cell's modulus a fifth too high. The moduli are Voigt's averages, an upper bound. Neighbours are counted within 1.32 times the cation's usual distance to its three nearest anions, and their means are over the cations. The mean bond length averages each kind of bond's median. The formation energy is from the elements' crystals and molecules, whose runs had their own cutoff and k-meshes, with no correction. The electrons' responses are plain r²SCAN's. The spectrum is of independent electrons on a finer mesh, with the empty bands raised by HSE06's shift. Tauc's line is fitted where α is 30,000 to 200,000 per cm, and no gap is given where it ends well below the cells' lowest transitions. The index is at 633 nm, from ε∞ in a finite field, with that spectrum's dispersion.", "check_against_measurements": {"summary": "Against measurements on dense films and bulk glasses of oxides and oxynitrides, this method's mean error, and its root-mean-square error in a change, were: density 1% low and 5% (45 cases); Young's modulus 18% low and 21% (29 cases); index 1% high and 3% (34 cases); dielectric constant κ 3% low and 37% (76 cases); Tauc gap 13% low and 23% (31 cases, and 1 with no value). Over amorphous materials of all sorts, they were 1% high and 2% for 50 bond lengths, and 1% high and 13% for 53 coordination numbers. No formation energy or thermal conductivity was compared.", "properties": {"density": {"bar": "met", "least_change_taken_as_resolved": "12%"}, "Young's modulus": {"bar": "missed, with an error in a change of 21% (23% among films), against a bar of 11% and 64% for predicting no change", "least_change_taken_as_resolved": "26%"}, "refractive index": {"bar": "missed, with an error in a change of 4.1% among films, against a bar of 3.5% and 19% for predicting no change", "least_change_taken_as_resolved": "7%"}, "dielectric constant κ": {"bar": "missed, with an error in a change of 37% (45% among films), against a bar of 15% and 90% for predicting no change", "least_change_taken_as_resolved": "57%"}, "Tauc gap": {"bar": "missed, with an error in a change of 23%, against a bar of 9% and 39% for predicting no change", "least_change_taken_as_resolved": "26%"}, "mean bond length": {"bar": "missed, with an error in a change of 2.7% among films, against a bar of 2% and 22% for predicting no change", "least_change_taken_as_resolved": "4%"}, "mean coordination number": {"bar": "missed, with an error in a change of 13% (15% among films), against a bar of 10% and 69% for predicting no change", "least_change_taken_as_resolved": "17%"}}}, "known_limit": "In the comparison with measurements, five of nine films with much La or Zr had a calculated κ of 1.6 to 1.8 times the measured one, though two of LaLuO₃ had a third too little. So a rise in κ that comes from adding either may not be real.", "atoms_in_the_cell": {"Hf": 11, "La": 10, "O": 65, "Zr": 14}, "density_g_per_cm3": 6.851, "youngs_modulus_gpa": 123.177, "mean_coordination": 6.543, "mean_bond_length_angstrom": 2.237, "formation_energy_ev_per_atom": -3.717, "bulk_modulus_gpa": 108.042, "shear_modulus_gpa": 47.015, "failures": [], "structure_from_the_learned_potential": {"cubic_cell_side_angstrom": 11.154, "positions_angstrom": {"Hf": [[4.315, 3.234, 4.552], [9.617, 4.012, 2.812], [7.455, 5.457, 10.99], [2.112, 9.05, 9.816], [1.244, 8.989, 2.298], [5.18, 8.536, 11.091], [8.422, 8.217, 2.427], [2.324, 6.315, 0.698], [8.677, 2.677, 11.14], [10.469, 6.647, 0.45], [8.201, 8.16, 9.45]], "La": [[1.577, 1.515, 3.366], [9.985, 10.799, 0.504], [1.185, 2.995, 0.046], [6.899, 0.791, 2.392], [8.354, 2.341, 5.952], [10.653, 6.793, 4.825], [6.211, 0.246, 9.477], [7.034, 5.855, 4.757], [0.824, 6.136, 8.482], [4.598, 8.689, 3.476]], "O": [[2.439, 1.222, 10.077], [1.382, 2.274, 7.37], [0.061, 8.102, 7.01], [8.387, 8.773, 7.561], [7.169, 4.306, 6.93], [0.406, 10.501, 5.977], [11.147, 10.784, 2.846], [8.799, 6.336, 6.222], [2.27, 3.51, 4.649], [5.336, 8.192, 8.994], [1.197, 8.498, 4.265], [10.399, 4.286, 7.407], [9.347, 4.805, 0.844], [9.741, 9.55, 9.655], [0.221, 3.087, 2.154], [7.089, 1.822, 8.068], [3.56, 1.28, 4.71], [3.486, 7.832, 5.566], [5.065, 6.41, 7.221], [9.042, 8.975, 4.424], [1.121, 10.314, 8.52], [2.702, 10.482, 2.652], [10.7, 4.501, 4.473], [3.419, 7.364, 10.438], [3.304, 4.594, 0.696], [7.805, 0.924, 11.046], [8.312, 4.073, 9.676], [6.253, 8.156, 5.623], [6.752, 3.783, 0.714], [5.84, 10.538, 4.498], [10.421, 8.519, 1.526], [5.165, 2.829, 2.753], [4.414, 1.375, 7.897], [1.514, 10.114, 0.394], [9.734, 6.616, 9.427], [6.956, 9.315, 10.528], [5.04, 9.956, 1.398], [8.784, 2.287, 1.985], [5.307, 4.14, 9.561], [6.578, 7.673, 2.869], [3.895, 10.019, 10.197], [5.065, 1.318, 0.202], [8.231, 10.142, 1.934], [10.396, 1.828, 10.691], [0.785, 5.272, 10.794], [2.853, 1.931, 1.456], [0.759, 6.576, 1.955], [8.412, 7.259, 0.441], [8.187, 0.452, 4.429], [9.071, 6.303, 3.122], [1.382, 5.627, 6.19], [4.601, 5.295, 4.512], [3.355, 10.342, 6.694], [10.721, 1.824, 4.995], [0.868, 7.688, 10.566], [7.19, 6.346, 9.113], [2.601, 8.122, 7.984], [3.006, 7.889, 1.847], [4.129, 3.798, 6.575], [5.894, 2.229, 5.576], [3.005, 5.405, 8.413], [9.094, 11.007, 6.618], [5.694, 6.535, 0.079], [6.045, 10.29, 7.153], [8.071, 3.8, 4.141]], "Zr": [[7.52, 9.751, 5.693], [4.713, 6.098, 9.235], [3.44, 5.682, 6.218], [4.833, 8.527, 7.098], [0.635, 3.588, 5.911], [5.653, 3.191, 7.8], [4.878, 0.495, 5.938], [1.802, 9.003, 6.219], [10.282, 9.792, 7.693], [3.359, 0.07, 0.772], [4.796, 3.198, 0.843], [8.678, 5.28, 7.928], [2.402, 0.867, 8.177], [10.147, 11.01, 4.574]]}}, "structure_relaxed_by_dft": {"cubic_cell_side_angstrom": 11.118, "positions_angstrom": {"Hf": [[4.299, 3.226, 4.532], [9.585, 3.988, 2.789], [7.435, 5.429, 10.961], [2.119, 9.022, 9.792], [1.234, 8.969, 2.285], [5.173, 8.497, 11.114], [8.392, 8.2, 2.416], [2.313, 6.302, 0.701], [8.657, 2.665, 11.085], [10.43, 6.633, 0.443], [8.147, 8.139, 9.429]], "La": [[1.576, 1.508, 3.345], [9.944, 10.779, 0.51], [1.193, 2.986, 0.026], [6.854, 0.802, 2.378], [8.33, 2.331, 5.943], [10.625, 6.774, 4.787], [6.175, 0.23, 9.446], [7.011, 5.834, 4.719], [0.815, 6.11, 8.458], [4.568, 8.666, 3.488]], "O": [[2.437, 1.197, 10.035], [1.381, 2.277, 7.328], [0.064, 8.065, 7.004], [8.352, 8.747, 7.539], [7.128, 4.307, 6.898], [0.396, 10.465, 5.956], [11.114, 10.753, 2.818], [8.773, 6.322, 6.189], [2.257, 3.508, 4.601], [5.356, 8.166, 8.996], [1.203, 8.487, 4.248], [10.344, 4.256, 7.372], [9.318, 4.78, 0.82], [9.703, 9.502, 9.641], [0.224, 3.08, 2.12], [7.071, 1.81, 8.035], [3.54, 1.279, 4.707], [3.468, 7.801, 5.559], [5.059, 6.385, 7.219], [9.014, 8.924, 4.396], [1.127, 10.261, 8.482], [2.698, 10.456, 2.651], [10.661, 4.485, 4.439], [3.417, 7.346, 10.413], [3.296, 4.593, 0.678], [7.784, 0.911, 10.99], [8.273, 4.047, 9.628], [6.223, 8.121, 5.592], [6.76, 3.759, 0.74], [5.809, 10.506, 4.478], [10.371, 8.5, 1.515], [5.138, 2.834, 2.731], [4.407, 1.375, 7.885], [1.511, 10.078, 0.393], [9.687, 6.587, 9.407], [6.932, 9.291, 10.535], [5.043, 9.961, 1.425], [8.773, 2.246, 1.967], [5.288, 4.106, 9.573], [6.532, 7.657, 2.809], [3.905, 9.969, 10.187], [5.059, 1.316, 0.197], [8.206, 10.126, 1.956], [10.379, 1.817, 10.634], [0.782, 5.252, 10.774], [2.845, 1.935, 1.44], [0.757, 6.602, 1.967], [8.38, 7.243, 0.436], [8.142, 0.443, 4.428], [9.034, 6.272, 3.08], [1.371, 5.602, 6.166], [4.594, 5.28, 4.508], [3.341, 10.316, 6.69], [10.684, 1.82, 4.953], [0.875, 7.656, 10.531], [7.152, 6.317, 9.089], [2.625, 8.084, 7.972], [3.021, 7.882, 1.819], [4.102, 3.78, 6.559], [5.871, 2.23, 5.562], [2.994, 5.372, 8.406], [9.066, 10.977, 6.586], [5.675, 6.491, 0.104], [6.029, 10.248, 7.137], [8.039, 3.778, 4.118]], "Zr": [[7.495, 9.715, 5.675], [4.703, 6.079, 9.232], [3.434, 5.672, 6.212], [4.821, 8.491, 7.102], [0.631, 3.582, 5.879], [5.631, 3.186, 7.781], [4.866, 0.495, 5.923], [1.791, 8.976, 6.213], [10.244, 9.761, 7.676], [3.359, 0.07, 0.776], [4.789, 3.207, 0.808], [8.639, 5.271, 7.893], [2.392, 0.857, 8.13], [10.101, 10.978, 4.548]]}}, "run_times": ["melt and quench on the learned potential PET-MAD-S 1.6 (with VASP's single points, to correct its pressure), 6 runs (97 to 102 atoms): 5,478 to 17,186 s each on 4 vCPUs (AMD EPYC, Intel Xeon).", "r²SCAN+rVV10 relaxation in VASP, 6 runs (97 to 102 atoms): 430 to 1,574 s each on 16 vCPUs (AMD EPYC, Intel Xeon).", "r²SCAN response to a field in VASP, 4 runs (97 to 102 atoms): 2,473 to 4,144 s each on 16 vCPUs (AMD EPYC).", "r²SCAN+rVV10 force constants in VASP, 4 runs (97 to 102 atoms): 891 to 1,484 s each on 16 vCPUs (AMD EPYC, Intel Xeon).", "r²SCAN+rVV10 elastic constants in VASP, 6 runs (97 to 102 atoms): 1,375 to 2,699 s each on 16 vCPUs (AMD EPYC, Intel Xeon).", "HSE06 levels in VASP, 4 runs (97 to 102 atoms): 294 to 452 s each on 16 vCPUs (AMD EPYC, Intel Xeon).", "r²SCAN optical spectrum in VASP, 4 runs (97 to 102 atoms): 981 to 1,439 s each on 16 vCPUs (AMD EPYC)."]}